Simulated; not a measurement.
{"formula": "SrYAgTe3", "space_group": "P2_1/m", "property": "orbital make-up of the electronic states", "method": {"name": "r²SCAN+rVV10, with Löwdin's projections of the states", "program": "our DFT code", "known_error": "In our tests on 61 crystals, our DFT code and VASP agreed within 0.05 eV on a centre and 1 point on a share nine times in ten, but another choice of orbitals often changes a share by 10 to 60% of itself, and typically moves a centre by 0.1 eV, or by 0.3 for an early metal's d and 0.7 for a metal's p."}, "notes": ["Our DFT code projects the states on free atoms' orbitals, made orthogonal by Löwdin's method, and our own script averages over energy, so counts and shares are approximate.", "A shell's centre is the mean energy of the middle 80% of its filled states, over all its element's atoms, and its marks are the means around their 10% and 90% points. Its count includes its share of the bonds, so a formally empty shell has one too.", "Energies are from the valence-band top, and states are counted down to −12 eV, or −17 for Y 4d, Te 5s and Te 5p. A shell may have gaps between its marks, so its centre is a mean and needn't be a level. Weight in a distant band can pull a mark far out, and the centre too.", "The shares of the highest filled and the lowest empty state are means over any states that are degenerate with them. Those within 0.3 eV can differ, since a flatter band nearby can outweigh that state.", "The rest of the states lies in shells that aren't named, such as most elements' outer s, or in no orbital, as between the atoms. Most metals' empty p shells aren't projected on, so their neighbours' counts and shares take in part of that weight.", "The empty d shell of Sr is projected on for the shares, and not for the counts.", "The d shells of Sr and Y are wide enough to take in part of the neighbours' states, so their weight in the filled states can be too high.", "These states are calculated without spin–orbit coupling, which would split Te 5p.", "The remaining notes are on the crystal's structure and ground state.", "r²SCAN+rVV10 puts Cu's and Ag's filled d levels too high, so such a compound's gap is typically 0.6 to 1.1 eV too narrow, and can close.", "With spin–orbit coupling a gap in r²SCAN+rVV10 is usually too narrow, so it needn't be nearer the real one than the gap without."], "caution": "The crystal's structure or ground state is in some doubt; see the notes after the results.", "values": {"filled_shells": {"Ag 4d": {"electrons_per_atom": 9.9, "centre_eV": -4.29, "lower_mark_eV": -5.0, "upper_mark_eV": -2.7}, "Y 4d": {"electrons_per_atom": 1.9, "centre_eV": null, "lower_mark_eV": null, "upper_mark_eV": -1.2}, "Te 5s": {"electrons_per_atom": 1.8, "centre_eV": -10.81, "lower_mark_eV": -11.2, "upper_mark_eV": -9.3}, "Te 5p": {"electrons_per_atom": 4.9, "centre_eV": -2.28, "lower_mark_eV": -4.1, "upper_mark_eV": -0.9}}, "shares_within_0.3_eV_of_the_valence_band_top_percent": {"Te 5p": 78, "Ag 4d": 12, "Sr 4d": 5, "Y 4d": 4, "the rest": 2}, "shares_within_0.3_eV_of_the_conduction_band_bottom_percent": {"Y 4d": 62, "Sr 4d": 24, "Te 5p": 7, "Ag 4d": 1, "the rest": 6}, "shares_of_the_highest_filled_state_percent": {"Te 5p": 80, "Ag 4d": 13, "Sr 4d": 4, "Y 4d": 3, "the rest": 1}, "shares_of_the_lowest_empty_state_percent": {"Y 4d": 61, "Sr 4d": 27, "Te 5p": 4, "the rest": 7}}, "structure": {"cell": {"a": 8.887, "b": 4.399, "c": 9.931, "beta": 104.14}, "sites": [["Ag", "2e", 0.0811, 0.25, 0.082], ["Sr", "2e", 0.1962, 0.25, 0.751], ["Y", "2e", 0.6774, 0.25, 0.6661], ["Te", "2e", 0.0929, 0.25, 0.3694], ["Te", "2e", 0.5668, 0.25, 0.3434], ["Te", "2e", 0.7408, 0.25, 0.9816]], "relaxed_in": "r²SCAN+rVV10", "starting_structure": "a calculated one from the Open Quantum Materials Database"}, "ground_state": {"method": "r²SCAN+rVV10", "program": "our DFT code", "energy_above_hull_meV_per_atom": 0, "magnetic_order": "none"}, "notes_on_the_results": {"notes": ["Part of Y 4d lies far down, among the s bands, which pull its lower mark down to −9.2 eV, and can pull its centre too, which comes out at −2.93 eV, so neither is given as a value.", "The remaining notes are on the crystal's structure and ground state.", "The crystal's relaxation moved far from the starting structure."]}, "run_times": {"this_property": ["Our DFT code, r²SCAN+rVV10 single point with density of states, 2 runs (12 atoms, 84 k-points, 546-point k-mesh for the density of states): 42 to 49 s each on 16 vCPUs (AMD EPYC).", "Of these, the runs added for the analysis of the shells (methods run: r²SCAN+rVV10) used 11 vCPU-minutes.", "Of these, the runs added for the analysis of the band edges (methods run: r²SCAN+rVV10) used 13 vCPU-minutes.", "A calculation may also rest on runs that weren't added for it."]}}